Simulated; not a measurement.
{"formula": "PdCu14Si", "space_group": "Amm2", "property": "relaxed structure and formation energy", "method": {"name": "r²SCAN", "program": "dft", "known_error": "On alloys and other crystals with few anions or none in our tests, it missed measured formation enthalpies by 0.05 eV per atom and volumes by 1.5% on average. Its competing phases and elements may have used any of our builds. Put on one zero, their energies agreed within 0.13 meV per atom in nine of ten, but about one magnetic run in fifty ended in another state."}, "notes": ["A learned potential took the relaxation's first steps, and DFT finished it. No distortion of lower symmetry was looked for, except any that an order of spins or orbitals brings, so the crystal may be unstable against one.", "The hull is built from a list of measured and predicted phases of these elements, in the same method. Most of those were relaxed by a learned potential and then loosely by DFT, which in a few left the potential's cell as it was.", "In our tests the cohesive energies of 22 transition metals missed by 0.4 eV per atom on average, and a compound carries its elements' errors in proportion.", "The states at the Fermi level are averaged over about 0.1 eV.", "A label such as Cu1 counts that element's sites, in the structure's order.", "The formation energy is relative to fcc Pd (ferromagnetic in r²SCAN, unlike the real metal; the moments lower that metal by about 10 meV per Pd atom), fcc Cu and diamond Si.", "Our list of phases has no other structure of this formula, so none was compared."], "structure": {"cell": {"a": 8.357, "b": 5.045, "c": 8.901}, "sites": [["Pd", "2a", 0, 0, 0], ["Cu", "2b", 0.5, 0, 0.1771], ["Cu", "2b", 0.5, 0, 0.6742], ["Cu", "4c", 0.2469, 0, 0.3408], ["Cu", "4c", 0.2591, 0, 0.8379], ["Cu", "4d", 0, 0.2494, 0.7509], ["Cu", "4e", 0.5, 0.2474, 0.4256], ["Cu", "8f", 0.2543, 0.2477, 0.5907], ["Si", "2a", 0, 0, 0.503]], "relaxed_in": "r²SCAN", "before_relaxation": {"source": "a calculated one from the Alexandria database", "space_group": "Amm2", "cell": {"a": 8.438, "b": 5.112, "c": 9.045}, "sites": [["Pd", "2a", 0, 0, 0], ["Cu", "2b", 0.5, 0, 0.1783], ["Cu", "2b", 0.5, 0, 0.6744], ["Cu", "4c", 0.247, 0, 0.3418], ["Cu", "4c", 0.2589, 0, 0.8378], ["Cu", "4d", 0, 0.2494, 0.7509], ["Cu", "4e", 0.5, 0.2476, 0.4263], ["Cu", "8f", 0.2542, 0.2478, 0.5912], ["Si", "2a", 0, 0, 0.5033]]}}, "values": {"formation_energy_eV_per_atom": -0.048, "energy_above_hull_meV_per_atom": 29, "cohesive_energy_eV_per_atom": 4.0, "band_gap_eV": 0.0, "states_at_fermi_level_per_eV_per_atom": 0.31, "unenhanced_sommerfeld_coefficient_mJ_per_K2_per_mol_of_atoms": 0.74, "density_g_per_cm3": 9.06, "volume_Å3_per_atom": 11.73, "magnetic_order": "none", "dimensions_of_bonding": 3, "is_polar": true, "nearest_neighbours_Å": {"Cu–Cu": 2.48, "Cu–Si": 2.52, "Pd–Si": 2.52}, "neighbours": {"Pd": "2 Si at 2.52 Å and 10 Cu at 2.55 to 2.61 Å [anticuboctahedron]", "Cu1, Cu2 and Cu6": "12 Cu at 2.48 to 2.58 Å [anticuboctahedron]", "Cu3": "1 Si at 2.52 Å and 11 Cu (2 at 2.52, 4 at 2.55 and 5 at 2.57 Å) [cuboctahedron]", "Cu4": "11 Cu at 2.48 to 2.62 Å and 1 Pd at 2.60 Å [cuboctahedron]", "Cu5": "8 Cu at 2.52 to 2.62 Å, 2 Si at 2.54 and 2.58 Å and 2 Pd at 2.55 and 2.57 Å [anticuboctahedron]", "Cu7": "10 Cu at 2.50 to 2.59 Å, 1 Si at 2.59 Å and 1 Pd at 2.61 Å [cuboctahedron]", "Si": "10 Cu at 2.52 to 2.59 Å and 2 Pd at 2.52 Å [anticuboctahedron]"}, "lowest_mixture_of_other_formulas": [{"formula": "Cu", "share_of_atoms": 0.75}, {"formula": "Cu4Si", "space_group": "P2_13", "share_of_atoms": 0.156, "formation_energy_eV_per_atom": -0.081, "structure_is_from": "our own calculations"}, {"formula": "Pd2Si", "space_group": "P-62m", "share_of_atoms": 0.094, "formation_energy_eV_per_atom": -0.683, "structure_is_from": "the Materials Project"}], "energy_above_that_mixture_meV_per_atom": 29}, "notes_on_the_results": {"notes": ["The relaxed crystal is itself among the listed phases, one from Alexandria.", "No lower state came from starting with parallel spins."]}, "run_times": {"relaxation_and_ground_state": ["The learned potential PET-MAD, first guess at the structure, which DFT may not use (16 atoms): 11 s on 4 vCPUs (AMD EPYC).", "r²SCAN single point, 2 runs (16 atoms): 17 s (48 k-points, spin-polarised) and 49 s (180 k-points, light settings) on 4 vCPUs.", "r²SCAN single point, 3 runs (16 atoms): from 30 s (180 k-points, spin-polarised, light settings) to 74 s (1,200 k-points) on 16 vCPUs (Intel Xeon), summing to 2.2 min.", "r²SCAN relaxation, 2 runs (16 atoms, 4 steps): 16 s (240 k-points) and 94 s (1,200 k-points) on 16 vCPUs.", "r²SCAN single point with band energies (16 atoms, 256 k-points, bands at 222 k-points): 26 s on 16 vCPUs (AMD EPYC).", "Together these used 77 vCPU-minutes."]}}